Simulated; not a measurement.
{"formula": "Sn(BF4)F", "space_group": "Cc", "property": "orbital make-up of the electronic states", "method": {"name": "r²SCAN+rVV10, with Löwdin's projections of the states", "program": "our DFT code", "known_error": "In our tests on 61 crystals, our DFT code and VASP agreed within 0.05 eV on a centre and 1 point on a share nine times in ten, but another choice of orbitals often changes a share by 10 to 60% of itself, and typically moves a centre by 0.1 eV, or by 0.3 for an early metal's d and 0.7 for a metal's p."}, "notes": ["Our DFT code projects the states on free atoms' orbitals, made orthogonal by Löwdin's method, and our own script averages over energy, so counts and shares are approximate.", "A shell's centre is the mean energy of the middle 80% of its filled states, over all its element's atoms, and its marks are the means around their 10% and 90% points. Its count includes its share of the bonds, so a formally empty shell has one too.", "What a shell has below the lowest energy that is counted, as in the 2s bands of N, O and F, is left out, so its count can be short.", "Energies are from the valence-band top, and states are counted down to −12 eV, or −17 for Sn 5s. A shell may have gaps between its marks, so its centre is a mean and needn't be a level. Weight in a distant band can pull a mark far out, and the centre too.", "The shares of the highest filled and the lowest empty state are means over any states that are degenerate with them. Those within 0.3 eV can differ, since a flatter band nearby can outweigh that state.", "The rest of the states lies in shells that aren't named, such as most elements' outer s, or in no orbital, as between the atoms.", "These states are calculated without spin–orbit coupling, which would split Sn 5p.", "The remaining notes are on the crystal's structure and ground state.", "The gap of a halide in r²SCAN+rVV10 is typically 25 to 35% too narrow, by our tests."], "caution": "The crystal's structure or ground state is in some doubt; see the notes after the results.", "structure": {"cell": {"a": 11.044, "b": 6.628, "c": 5.572, "beta": 106.32}, "sites": [["Sn", "4a", 0, 0.217, 0], ["B", "4a", 0.2606, 0.309, -0.1227], ["F", "4a", 0.0541, 0.0404, 0.3234], ["F", "4a", 0.1512, 0.6354, 0.197], ["F", "4a", 0.2256, 0.2219, 0.0826], ["F", "4a", 0.3329, 0.5163, 0.4746], ["F", "4a", 0.3344, 0.1762, -0.2096]], "relaxed_in": "r²SCAN+rVV10", "starting_structure": "a calculated one from the Alexandria database"}, "values": {"filled_shells": {"Sn 5s": {"electrons_per_atom": 1.8, "centre_eV": -2.62, "lower_mark_eV": -7.6, "upper_mark_eV": -0.3}, "Sn 5p": {"electrons_per_atom": 0.8, "centre_eV": -3.42, "lower_mark_eV": -7.0, "upper_mark_eV": -0.3}, "B 2p": {"electrons_per_atom": 0.8, "centre_eV": -6.44, "lower_mark_eV": -7.1, "upper_mark_eV": -5.1}, "F 2p": {"electrons_per_atom": 5.5, "centre_eV": -4.13, "lower_mark_eV": -7.1, "upper_mark_eV": -2.5}}, "shares_within_0.3_eV_of_the_valence_band_top_percent": {"Sn 5s": 53, "F 2p": 28, "Sn 5p": 18, "the rest": 1}, "shares_within_0.3_eV_of_the_conduction_band_bottom_percent": {"Sn 5p": 82, "F 2p": 6, "B 2p": 1, "Sn 5s": 1, "the rest": 10}, "shares_of_the_highest_filled_state_percent": {"Sn 5s": 54, "F 2p": 28, "Sn 5p": 17, "the rest": 1}, "shares_of_the_lowest_empty_state_percent": {"Sn 5p": 79, "F 2p": 7, "B 2p": 1, "Sn 5s": 1, "the rest": 12}}, "ground_state": {"method": "r²SCAN+rVV10", "program": "our DFT code", "energy_above_hull_meV_per_atom": 0, "magnetic_order": "none"}, "notes_on_the_results": {"notes": ["The remaining notes are on the crystal's structure and ground state.", "The crystal's relaxation moved far from the starting structure.", "The crystal's strongest bonds, judged by their lengths, formed chains before its relaxation, and now form a three-dimensional network."]}, "run_times": {"this_property": ["Our DFT code, r²SCAN+rVV10 single point with density of states (14 atoms, 5×5×5 k-mesh, 1,100-point k-mesh for the density of states): 46 s on 16 vCPUs (AMD EPYC)."]}}